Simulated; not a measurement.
{"formula": "La6Cu2Au", "space_group": "Immm", "property": "relaxed structure and formation energy", "method": {"name": "r²SCAN", "program": "dft", "known_error": "On alloys and other crystals with few anions or none in our tests, it missed measured formation enthalpies by 0.05 eV per atom and volumes by 1.5% on average. Its competing phases and elements may have used any of our builds. Put on one zero, their energies agreed within 0.13 meV per atom in nine of ten, but about one magnetic run in fifty ended in another state."}, "notes": ["A learned potential took the relaxation's first steps, and DFT finished it. No distortion of lower symmetry was looked for, except any that an order of spins or orbitals brings, so the crystal may be unstable against one.", "The values with spin–orbit coupling rest on a further run, with no atom moved. All the others leave it out.", "The hull is built from a list of measured and predicted phases of these elements, in the same method. Most of those were relaxed by a learned potential and then loosely by DFT, which in a few left the potential's cell as it was.", "In our tests the cohesive energies of 22 transition metals missed by 0.4 eV per atom on average, and a compound carries its elements' errors in proportion.", "The states at the Fermi level are averaged over about 0.1 eV.", "A label such as La1 counts that element's sites, in the structure's order.", "The formation energy is relative to double hcp La, fcc Cu and fcc Au.", "Our list of phases has no other structure of this formula, so none was compared."], "structure": {"cell": {"a": 9.918, "b": 10.289, "c": 10.403}, "sites": [["La", "8l", 0, 0.3169, 0.2513], ["La", "8m", 0.1925, 0, 0.1694], ["La", "8n", 0.2732, 0.33, 0], ["Cu", "4g", 0, 0.1479, 0], ["Cu", "4i", 0, 0, 0.3806], ["Au", "2b", 0, 0.5, 0.5], ["Au", "2d", 0.5, 0, 0.5]], "relaxed_in": "r²SCAN", "before_relaxation": {"source": "a calculated one from the Alexandria database", "space_group": "Immm", "cell": {"a": 9.955, "b": 10.223, "c": 10.461}, "sites": [["La", "8l", 0, 0.3153, 0.2515], ["La", "8m", 0.1953, 0, 0.1712], ["La", "8n", 0.2721, 0.3272, 0], ["Cu", "4g", 0, 0.1467, 0], ["Cu", "4i", 0, 0, 0.3804], ["Au", "2b", 0, 0.5, 0.5], ["Au", "2d", 0.5, 0, 0.5]]}}, "values": {"formation_energy_eV_per_atom": -0.24, "energy_above_hull_meV_per_atom": 48, "cohesive_energy_eV_per_atom": 4.11, "band_gap_eV": 0.0, "states_at_fermi_level_per_eV_per_atom": 1.01, "unenhanced_sommerfeld_coefficient_mJ_per_K2_per_mol_of_atoms": 2.39, "density_g_per_cm3": 7.24, "volume_Å3_per_atom": 29.49, "magnetic_order": "none", "formation_energy_with_spin_orbit_eV_per_atom": -0.246, "band_gap_with_spin_orbit_eV": 0.0, "states_at_fermi_level_with_spin_orbit_per_eV_per_atom": 1.02, "dimensions_of_bonding": 3, "is_polar": false, "nearest_neighbours_Å": {"Cu–Cu": 2.49, "La–Cu": 2.91, "La–Au": 3.2}, "neighbours": {"La1": "2 Cu at 3.14 and 3.53 Å, 2 Au at 3.20 and 3.22 Å and 9 La at 3.68 to 3.87 Å", "La2": "3 Cu (1 at 2.91 and 2 at 3.01 Å), 1 Au at 3.52 Å and 10 La at 3.52 to 3.91 Å", "La3": "3 Cu (2 at 3.11 and 1 at 3.29 Å), 2 Au at 3.22 and 4.07 Å and 9 La at 3.50 to 3.91 Å", "Cu1": "8 La (4 at 3.01, 2 at 3.14 and 2 at 3.29 Å) and 1 Cu at 3.04 Å", "Cu2": "1 Cu at 2.49 Å and 8 La (2 at 2.91, 4 at 3.11 and 2 at 3.53 Å)", "Au1": "12 La (4 at 3.20, 4 at 3.52 and 4 at 4.07 Å) [distorted icosahedron]", "Au2": "8 La at 3.22 Å"}, "shortest_distances_of_other_pairs_Å": {"Cu–Au": 3.62}, "lowest_mixture_of_other_formulas": [{"formula": "La2Cu", "space_group": "Pnma", "share_of_atoms": 0.667, "formation_energy_eV_per_atom": -0.115, "structure_is_by_analogy": true}, {"formula": "La2Au", "space_group": "Pnma", "share_of_atoms": 0.333, "formation_energy_eV_per_atom": -0.632, "structure_is_from": "the Materials Project"}], "energy_above_that_mixture_meV_per_atom": 48}, "notes_on_the_results": {"notes": ["No lower state came from starting with parallel or opposed spins."]}, "run_times": {"relaxation_and_ground_state": ["The learned potential PET-MAD, first guess at the structure, which DFT may not use (18 atoms): 19 s on 4 vCPUs (AMD EPYC).", "r²SCAN single point, 2 runs (18 atoms): 18 s (72 k-points, light settings) and 41 s (3×3×3 k-mesh, spin-polarised) on 4 vCPUs (AMD EPYC).", "r²SCAN single point, 16 runs: from 14 s to 2.5 min (both of those: 18 atoms, 72 k-points, spin-polarised, light settings) on 16 vCPUs, summing to 12 min.", "r²SCAN relaxation (18 atoms, 72 k-points, 6 steps): 28 s on 16 vCPUs (Intel Xeon).", "r²SCAN single point with band energies (18 atoms, 96 k-points, bands at 107 k-points): 87 s on 16 vCPUs (Intel Xeon).", "r²SCAN single point with density of states (18 atoms, 32 k-points, 256-point k-mesh for the density of states): 38 s on 16 vCPUs (Intel Xeon).", "r²SCAN+SOC single point with density of states (18 atoms, 32 k-points, 256-point k-mesh for the density of states): 2.4 min on 16 vCPUs (Intel Xeon).", "Together these used 4.7 vCPU-hours."]}}